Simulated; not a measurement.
{"formula": "CeNiSn2", "space_group": "Cmcm", "property": "a calculation that gave no result", "of": {"calculation": "harmonic phonons", "settings": {"functional": "r2SCAN", "listed": true, "wide": true}}, "method": {"name": "harmonic phonons, for the crystal as relaxed in r²SCAN", "program": "dft"}, "notes": ["The remaining notes are on the crystal's structure and ground state.", "r²SCAN leaves the 4f electron of trivalent Ce at the Fermi level, which can make an insulator a metal. A partly filled 4f shell has several states in r²SCAN, and a calculation can end in one that is up to 0.1 eV per atom above the lowest.", "r²SCAN can give a metal moments that are too large, or that the real one lacks, and can choose the wrong order."], "caution": "The crystal's structure or ground state is in some doubt; see the notes after the results.", "structure": {"cell": {"a": 4.49, "b": 18.172, "c": 4.533}, "sites": [["Ce", "4c", 0, 0.1108, 0.25], ["Ni", "4c", 0, 0.3179, 0.25], ["Sn", "4c", 0, 0.4534, 0.25], ["Sn", "4c", 0, 0.7493, 0.25]], "relaxed_in": "r²SCAN", "starting_structure": "a calculated one from the Materials Project"}, "ground_state": {"method": "r²SCAN", "program": "dft", "energy_above_hull_meV_per_atom": 0, "magnetic_order": "antiferromagnetic", "kind_of_order_is_decided_in_this_method": false}, "notes_on_the_results": {"notes": ["It was stopped before it finished.", "The remaining notes are on the crystal's structure and ground state.", "The magnetic order is undecided, since the states that were compared may fill their orbitals differently."]}, "run_times": {"this_calculation": ["r²SCAN single point, 3 runs (spin-polarised): from 20 min (16 atoms, 288 k-points) to 1.9 h (32 atoms, 144 k-points) on 16 vCPUs (Intel Xeon), summing to 2.9 h.", "r²SCAN single point (16 atoms, 288 k-points, spin-polarised): 27 min on 32 vCPUs (Intel Xeon).", "r²SCAN single point, with its SCF unconverged, 123 runs (spin-polarised): from 24 min (16 atoms, 288 k-points) to 4.0 h (32 atoms, 144 k-points) on 16 vCPUs, summing to 251 h.", "Together these used 4079 vCPU-hours."]}}